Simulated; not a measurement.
{"formula": "Al4C2SeS", "space_group": "I-4", "property": "point defect", "of": {"defect": "S on Se's site"}, "method": {"name": "DD-RSH-CAM supercell at one k-point, with the atoms held where r²SCAN left them after a search in PBEsol, and corrected for its size", "program": "VASP 6.6.1, with our DFT code for the band gap and the permittivities, and pydefect 0.10.1 for the correction", "known_error": "This sort of defect wasn't checked systematically, but donors' levels deeper than 0.1 eV were 0.4 eV from measured ones on average, and anion vacancies' 0.2 eV."}, "notes": ["Charges from +2 to −2 were calculated, in a supercell of 64 atoms whose images lie 10.2 Å apart. There, at one mean-value k-point, away from Γ, VASP relaxed 14 defect structures with PBEsol, and then, with r²SCAN, the best at each charge that the defect held. A relaxation stops, often at its first step in the second functional, once it is predicted to gain under 4 meV more in the first or 8 meV in the second, and that gain is counted. One that runs out of steps may have up to 50 meV left. The size correction (after Kumagai and Oba) uses a static permittivity of 9.1 to 10.9 by axis.", "An electron that might trap itself beside it wasn't sought. Only the nearest neighbours are listed, so longer bonds may be left out.", "The remaining notes are on the crystal's structure and ground state.", "The gap in r²SCAN is typically 20 to 30% too narrow, by our tests."], "values": {"host_band_gap_eV": 2.62, "stable_charges": [0], "transition_levels": []}, "structure": {"cell": {"a": 5.099, "c": 9.741}, "sites": [["Al", "8g", 0.1685, 0.2448, 0.1273], ["C", "2a", 0, 0, 0], ["C", "2c", 0, 0.5, 0.25], ["Se", "2b", 0, 0, 0.5], ["S", "2d", 0, 0.5, 0.75]], "relaxed_in": "r²SCAN", "starting_structure": "a calculated one from the Open Quantum Materials Database"}, "ground_state": {"method": "r²SCAN", "program": "our DFT code", "energy_above_hull_meV_per_atom": 8, "magnetic_order": "none"}, "notes_on_the_results": {"notes": ["VASP then ran DD-RSH-CAM on one of the defect's structures and on the perfect cell, with the atoms held. Those are the states that were stable in r²SCAN or might become so, and the hybrid hasn't tested any other charge. The valence-band top is the perfect cell's highest level, moved by r²SCAN's step from its k-point to the true top, and the gap of 2.6 eV is DD-RSH-CAM's by our DFT code. DD-RSH-CAM's share of exact exchange falls from 100% at short range to 16% at long range, which is the inverse of the crystal's electronic permittivity, and is half way between at 0.4 Å.", "The defect is neutral at every Fermi level, with no level found in the gap. No positive state was found to be stable in the gap. No negative state was found to be stable in the gap.", "Counting from the valence-band top, the study from r²SCAN's energies, in HSE06's gap of 2.3 eV, has no level in the gap.", "At a charge of 0, it has 4 Al at 2.40 Å, where Se had 4 Al at 2.47 Å."]}, "run_times": {"this_property": ["Our DFT code, r²SCAN DFPT permittivity and Born charges with their ground state (8 atoms, 128 k-points, further k-points of its own for the field's response): 11 s on 16 vCPUs (AMD EPYC).", "Our DFT code, RPA@r²SCAN dielectric matrix at one q-point with its ground state (8 atoms, 9 k-points, 1,137 empty bands, 150 eV screening cutoff): 17 s on 16 vCPUs (AMD EPYC).", "Our DFT code, DD-RSH-CAM single point (8 atoms, 75 k-points): 24 s on 16 vCPUs (AMD EPYC).", "Our DFT code, DD-RSH-CAM's screened stand-in single point with band energies (8 atoms, 75 k-points, bands at 2 k-points): 33 s on 16 vCPUs (AMD EPYC).", "Our DFT code, r²SCAN single point (8 atoms, 75 k-points): 5 s on 4 vCPUs (AMD EPYC).", "Our DFT code, HSE06 single point with band energies (8 atoms, 75 k-points, bands at 2 k-points): 40 s on 16 vCPUs (AMD EPYC).", "Our DFT code, r²SCAN single point with band energies (8 atoms, 128 k-points, bands at 4 k-points): 7 s on 4 vCPUs (AMD EPYC).", "Our DFT code, r²SCAN DFPT Γ-point phonons, permittivity and Born charges with their ground state (8 atoms, 128 k-points, further k-points of its own for the field's response): 23 s on 16 vCPUs (AMD EPYC).", "pydefect, finite-size charge corrections, 11 runs: 2 s each on 4 vCPUs, summing to 22 s.", "Its runs, timed or not, include those on the perfect crystal, and the semilocal search for the defect's structures."]}}